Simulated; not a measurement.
{"formula": "Ti4GeSbN2", "space_group": "P-6m2", "property": "optical response and colour of a metal", "method": {"name": "r²SCAN", "program": "dft", "known_error": "In our tests on 21 metals, its reflectance near 633 nm missed the measured one by 4 percentage points in the median, but by 19 to 28 in copper, TiN and AuAl₂, and in an earlier test by 38 in VN."}, "notes": ["The spectrum is that of independent particles, without local fields or spin–orbit coupling. The free electrons' damping isn't calculated, but taken as 0.1 eV. The transitions between bands are smeared by 0.1 eV, and their lifetimes, which would smooth peaks and dips, are left out.", "A reflectance is a flat surface's at normal incidence, and the colour is that of its mirror reflection in daylight. They and ε are means over polarisations. The film is free-standing and has that mean ε, and the sunlight is AM1.5G. The sphere is far smaller than the wavelength, and a value for a range is a mean over photon energy.", "The lowest plasmon is taken as the first energy at which ε₁ rises through zero with an ε₂ under 2, or under 5 if that zero is sharp. The strongest peak of energy loss can lie far higher. Over 8 eV ε₁ often grazes zero, so the plasmon can be many eV wide, and another zero could have counted. Its energy hasn't been tested against measurement."], "values": {"unscreened_plasma_energy_of_free_electrons_eV": 4.76, "least_unscreened_plasma_energy_over_polarisations_eV": 3.12, "polarisation_of_plasmon_and_onset": "across c", "lowest_plasmon_eV": 16.6, "interband_onset_eV": null, "reflectance_percent": {"450 nm": 52, "550 nm": 55, "633 nm": 54, "650 nm": 55}, "permittivity_at_633_nm": {"ε1": -0.92, "ε2": 20}, "interband_ε2": {"0.5 eV": 38, "0.75 eV": 44, "1 eV": 45, "1.25 eV": 27, "1.5 eV": 22, "2 eV": 19, "3 eV": 11, "5 eV": 9.7}, "plasmonic_quality_−ε1/ε2_at_633_nm": 0.05, "colour_CIELAB": {"L*": 79, "a*": -3, "b*": 3, "C*": 4}, "sunlight_absorbed_by_an_opaque_piece_percent": 40, "daylight_through_a_10_nm_film_percent": 23, "width_of_hyperbolic_range_eV": 0.0, "absorption_of_a_small_sphere_in_water_um2_per_um3": {"400 to 700 nm": 17, "700 to 1350 nm": 5.3}, "mean_interband_ε2_from_800_to_2500_nm": 36}, "structure": {"cell": {"a": 3.164, "c": 12.64}, "sites": [["Ti", "2g", 0, 0, 0.3266], ["Ti", "2h", "1/3", "2/3", 0.1598], ["Ge", "1a", 0, 0, 0], ["Sb", "1d", "1/3", "2/3", 0.5], ["N", "2i", "2/3", "1/3", 0.2438]], "relaxed_in": "r²SCAN", "starting_structure": "a calculated one from the Open Quantum Materials Database"}, "ground_state": {"method": "r²SCAN", "program": "dft", "energy_above_hull_meV_per_atom": 114, "magnetic_order": "none"}, "notes_on_the_results": {"notes": ["The free electrons' plasma energy is 4.76 eV (5.4 across c and 3.1 along c). The plasmon is given for light polarised across c, where the crystal conducts best. That polarisation's ε₁ first rises through zero at 1.87 eV, but with an ε₂ of 18 that is too damped to count as a plasmon. The lowest zero that is sharp, or has little loss, is the plasmon at 16.60 eV.", "Up to 8 eV, the mean ε₂ of the transitions between bands has a local peak of 51 at 0.9 eV. For light polarised across c, the ε₂ of the transitions between bands is already over 1 at 0.3 eV, the lowest energy that is looked at, so no onset is given. A clear window, in which it stays under 1 just above the plasmon, is looked for only where the plasmon lies under 5 eV.", "At 633 nm, by axis, ε is 0.33 + 19i across c and −3.4 + 21i along c. Depending on the polarisation, it reflects 52% across c and 58% along c, a contrast of 5 points by the unrounded values.", "The absorption of a small sphere of it in water has no strong, clear peak between 0.5 and 5 eV, but rises to 49 μm² per μm³ by 5 eV. The sphere's plasmon needs ε₁ near −3.5 and a small ε₂.", "From 4.63 eV to 6.04 eV, ε₁ is negative for one polarisation and positive for another, and that is the widest of several such stretches. But to count as hyperbolic it has to be larger in size than ε₂ in both, and no such range is 0.05 eV wide. Within that stretch it comes nearest at 4.94 eV, where ε is −4.1 + 10i across c and 3.8 + 9.5i along c."]}, "run_times": {"this_property": ["r²SCAN single point with independent-particle optics (8 atoms, 784 k-points, 101 bands, k·p interpolation between the k-points): 82 s on 4 vCPUs (AMD EPYC)."]}}